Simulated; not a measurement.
{"formula": "TiTa3Mn2", "space_group": "P4/mmm", "property": "electric field gradients and quadrupole couplings", "method": {"name": "r²SCAN", "program": "dft", "known_error": "In our tests on 74 crystals, 83 quadrupole couplings of various elements lay typically 10% from the measured ones, and within 25% four times in five, though small ones can be far off."}, "notes": ["The gradients are for atoms at rest. Vzz is the tensor's principal value of largest size. A coupling is the size of eQVzz/h, for the isotope's tabulated quadrupole moment Q (Stone, IAEA, INDC(NDS)-0833, 2021). A site's number counts its element's sites in the structure's order.", "Spin–orbit coupling is left out, which can move the gradients at and beside Ta. In our tests it moved some heavy elements' by next to nothing, and Bi's in Bi₂Se₃ by over half."], "caution": "Some of these results are doubtful; see the notes after them.", "structure": {"cell": {"a": 3.061, "c": 9.726}, "sites": [["Ti", "1a", 0, 0, 0], ["Ta", "1d", 0.5, 0.5, 0.5], ["Ta", "2h", 0.5, 0.5, 0.1894], ["Mn", "2g", 0, 0, 0.3436]], "relaxed_in": "r²SCAN", "starting_structure": "a calculated one from the Alexandria database"}, "values": {"sites": {"Ti": {"Vzz_1e21_V_per_m2": 1.73, "asymmetry": 0.0, "isotope": "49Ti", "quadrupole_coupling_size_MHz": 10.3, "highest_NQR_line_MHz": 2.22}, "Ta1": {"Vzz_1e21_V_per_m2": -2.29, "asymmetry": 0.0, "isotope": "181Ta", "quadrupole_coupling_size_MHz": 175, "highest_NQR_line_MHz": 37.6}, "Ta2": {"Vzz_1e21_V_per_m2": 7.03, "asymmetry": 0.0, "isotope": "181Ta", "quadrupole_coupling_size_MHz": 539, "highest_NQR_line_MHz": 115}, "Mn": {"Vzz_1e21_V_per_m2": -0.85, "asymmetry": 0.0, "Vzz_axis": "along c", "isotope": "55Mn", "quadrupole_coupling_size_MHz": 6.82, "highest_NQR_line_MHz": 2.05}}}, "ground_state": {"method": "r²SCAN", "program": "dft", "energy_above_hull_meV_per_atom": 39, "magnetic_order": "none"}, "notes_on_the_results": {"notes": ["By Löwdin's projections, Mn's d orbitals hold 5.99 electrons, and dxy + dx²−y² − (dxz + dyz)/2 − dz² is −0.02, with z along the axis of Vzz. These counts move charge from anions to cations, so they compare only between sites with like neighbours, and to about 0.03 electron. A positive imbalance makes Vzz more positive, but uneven p orbitals, which aren't counted, often outweigh it.", "At Ti, Ta1 and Ta2, a coarser mesh of k-points may change the gradient by up to a quarter, or by 0.04 × 10²¹ V/m² where it is small."]}, "run_times": {"this_property": ["r²SCAN single point with electric field gradients (6 atoms, 4,332 k-points): 9 s on 16 vCPUs (AMD EPYC).", "r²SCAN single point with electric field gradients (6 atoms, 2,048 k-points): 19 s on 4 vCPUs (AMD EPYC).", "r²SCAN single point (6 atoms, 972 k-points): 15 s on 4 vCPUs (AMD EPYC).", "Together these used 4.7 vCPU-minutes."]}}